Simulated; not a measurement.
{"formula": "Tl2U2SnSe6", "space_group": "C2/m", "property": "orbital make-up of the electronic states", "method": {"name": "r²SCAN+rVV10, with Löwdin's projections of the states", "program": "our DFT code", "known_error": "In our tests on 61 crystals, our DFT code and VASP agreed within 0.05 eV on a centre and 1 point on a share nine times in ten, but another choice of orbitals often changes a share by 10 to 60% of itself, and typically moves a centre by 0.1 eV, or by 0.3 for an early metal's d and 0.7 for a metal's p."}, "notes": ["Our DFT code projects the states on free atoms' orbitals, made orthogonal by Löwdin's method, and our own script averages over energy, so counts and shares are approximate.", "A shell's centre is the mean energy of the middle 80% of its filled states, over all its element's atoms, and its marks are the means around their 10% and 90% points. Its count includes its share of the bonds, so a formally empty shell has one too.", "In reality the 5f states of U are much changed by spin–orbit coupling and by correlation, which are left out, so their figures are only a rough guide.", "Densities of states are of both spins, and are converged to about 5%, except beside narrow peaks and in dips. Those at the Fermi level are averaged over about 0.1 eV, so beside a steep edge they take in its tail.", "The rest of the states lies in shells that aren't named, such as most elements' outer s, or in no orbital, as between the atoms. Most metals' empty p shells aren't projected on, so their neighbours' counts and shares take in part of that weight.", "The d shell of U is wide enough to take in part of the neighbours' states, so its weight in the filled states and at the Fermi level can be too high.", "These states are calculated without spin–orbit coupling, which would split Se 4p, Sn 5p and Tl 6p.", "The remaining notes are on the crystal's structure and ground state.", "A partly filled 5f shell has several states in r²SCAN, and a calculation can end in one that is up to 0.1 eV per atom above the lowest, with another gap and another ranking of the magnetic orders.", "The ground state's moments on uranium are the spins alone, without the orbital moments that spin–orbit coupling brings. The real moments on uranium, and their order, may be quite different, or they may vanish.", "r²SCAN puts the filled 5f levels of uranium too high and the empty ones too low, which can close a gap.", "The ground state's band edges weren't searched for again with spin–orbit coupling, so its gap with that may be too wide. The ground state's two gaps alone don't show whether spin–orbit coupling has inverted the bands.", "r²SCAN+rVV10 can give a metal moments that are too large, or that the real one lacks, and can choose the wrong order."], "caution": "The crystal's structure or ground state is in some doubt; see the notes after the results.", "structure": {"cell": {"a": 7.321, "b": 12.577, "c": 7.869, "beta": 106.76}, "sites": [["Tl", "4g", 0, 0.1597, 0], ["U", "4h", 0, 0.3334, 0.5], ["Sn", "2c", 0, 0, 0.5], ["Se", "4i", 0.2877, 0, 0.2942], ["Se", "8j", 0.2414, 0.1756, 0.7087]], "relaxed_in": "r²SCAN+rVV10", "starting_structure": "a calculated one from the Alexandria database"}, "values": {"filled_shells": {"Tl 6s": {"electrons_per_atom": 1.9, "centre_eV": -5.07, "lower_mark_eV": -6.4, "upper_mark_eV": -1.7}, "Tl 6p": {"electrons_per_atom": 0.9, "centre_eV": null, "lower_mark_eV": null, "upper_mark_eV": -2.0}, "U 6d": {"electrons_per_atom": 2.4, "centre_eV": null, "lower_mark_eV": null, "upper_mark_eV": -1.6}, "U 5f": {"electrons_per_atom": 2.9, "centre_eV": -1.0, "lower_mark_eV": -2.5, "upper_mark_eV": -0.3}, "Sn 5s": {"electrons_per_atom": 1.9, "centre_eV": -5.71, "lower_mark_eV": -8.3, "upper_mark_eV": -0.9}, "Sn 5p": {"electrons_per_atom": 1.6, "centre_eV": null, "lower_mark_eV": null, "upper_mark_eV": -2.6}, "Se 4p": {"electrons_per_atom": 4.4, "centre_eV": -2.86, "lower_mark_eV": -4.6, "upper_mark_eV": -1.7}}, "states_at_the_fermi_level_per_eV_per_atom": 0.2, "mean_states_per_eV_per_atom_in_ranges_from_the_fermi_level": {"−1.5 to 0 eV": 0.42, "−0.3 to 0 eV": 0.22, "0 to 0.3 eV": 0.19, "0 to 1.5 eV": 0.8}, "shares_at_the_fermi_level_percent": {"U 5f": 80, "Se 4p": 11, "U 6d": 5, "Tl 6p": 1, "the rest": 2}, "states_at_the_fermi_level_per_eV_per_atom_of_its_element": {"Tl 6s": 0.002, "Tl 6p": 0.009, "U 6d": 0.058, "U 5f": 0.91, "Sn 5s": 0.006, "Sn 5p": 0.003, "Se 4p": 0.04}}, "ground_state": {"method": "r²SCAN+rVV10", "program": "our DFT code", "energy_above_hull_meV_per_atom": 18, "magnetic_order": "antiferromagnetic", "kind_of_order_is_decided_in_this_method": false}, "notes_on_the_results": {"notes": ["Part of Tl 6p lies far down, among the s bands, which pull its lower mark down to −13.0 eV, and can pull its centre too, which comes out at −4.70 eV, so neither is given as a value.", "Part of U 6d lies far down, among the s bands, which pull its lower mark down to −13.1 eV, and can pull its centre too, which comes out at −4.49 eV, so neither is given as a value.", "Part of Sn 5p lies far down, among the s bands, which pull its lower mark down to −11.7 eV, and can pull its centre too, which comes out at −4.29 eV, so neither is given as a value.", "Energies are from the Fermi level, and states are counted down to −12 eV, or −17 for Tl 6s, Tl 6p, U 6d, Sn 5s, Sn 5p and Se 4p. A shell may have gaps between its marks, so its centre is a mean and needn't be a level. Weight in a distant band can pull a mark far out, and the centre too.", "Within 1.5 eV of the Fermi level the density of states, per eV and atom and averaged over about 0.1 eV, is highest (2.85) at +1.45 eV. Within 1.5 eV of the Fermi level it is lowest (0.13) at −0.55 eV.", "The remaining notes are on the crystal's structure and ground state.", "The magnetic order is undecided, since the lowest states are too close to rank with confidence."]}, "run_times": {"this_property": ["Our DFT code, r²SCAN+rVV10 single point with density of states (22 atoms, 108 k-points, 605-point k-mesh for the density of states, spin-polarised): 11 min on 16 vCPUs (Intel Xeon)."]}}